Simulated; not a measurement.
{"formula": "ScCl", "space_group": "R-3m", "property": "band gap", "method": {"name": "HSE06, without phonons or spin–orbit coupling", "program": "dft", "known_error": "In our tests HSE06 left no gap in two magnets that are measured to have one of about 1 eV or more."}, "notes": ["The calculation keeps the crystal's symmetry, so it could miss a gap that needs orbitals or charges to order, or atoms to pair.", "The remaining notes are on the crystal's structure and ground state.", "Without a U, r²SCAN+rVV10 can turn an insulating oxide or halide with moments into a metal.", "r²SCAN+rVV10 can give a metal moments that are too large, or that the real one lacks, and can choose the wrong order."], "caution": "The crystal's structure or ground state is in some doubt; see the notes after the results.", "values": {"band_gap_eV": 0.0, "sizes_of_the_largest_moments_within_atomic_spheres_μB": {"Sc": 0.36}}, "structure": {"cell": {"a": 3.459, "c": 26.536}, "sites": [["Sc", "6c", 0, 0, 0.214], ["Cl", "6c", 0, 0, 0.3913]], "relaxed_in": "r²SCAN+rVV10", "starting_structure": "a calculated one from the Materials Project"}, "ground_state": {"method": "r²SCAN+rVV10", "program": "dft", "energy_above_hull_meV_per_atom": 0, "band_gap_eV": 0.0, "magnetic_order": "ferromagnetic", "kind_of_order_is_decided_in_this_method": false}, "notes_on_the_results": {"notes": ["It isn't counted as a half-metal in HSE06: the minority spin has a gap of 0.61 eV, but the Fermi level lies at or beyond its upper edge.", "The remaining notes are on the crystal's structure and ground state.", "The magnetic order is undecided, since the lowest states are too close to rank with confidence."]}, "run_times": {"this_property": ["HSE06 single point with band energies (4 atoms, 169 k-points, bands at 6 k-points, spin-polarised): 2.1 min on 16 vCPUs (AMD EPYC)."]}}